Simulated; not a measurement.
{"formula": "Sr3Ga8", "space_group": "Immm", "property": "optical response and colour of a metal", "method": {"name": "r²SCAN", "program": "dft", "known_error": "In our tests on 21 metals, its reflectance near 633 nm missed the measured one by 4 percentage points in the median, but by 19 to 28 in copper, TiN and AuAl₂, and in an earlier test by 38 in VN."}, "notes": ["The spectrum is that of independent particles, without local fields or spin–orbit coupling. The free electrons' damping isn't calculated, but taken as 0.1 eV. The transitions between bands are smeared by 0.1 eV, and their lifetimes, which would smooth peaks and dips, are left out.", "A reflectance is a flat surface's at normal incidence, and the colour is that of its mirror reflection in daylight. They and ε are means over polarisations. The film is free-standing and has that mean ε, and the sunlight is AM1.5G. The sphere is far smaller than the wavelength, and a value for a range is a mean over photon energy. The dip is the lowest clear local minimum from 390 to 750 nm, and its place is only rough.", "The lowest plasmon is taken as the first energy at which ε₁ rises through zero with an ε₂ under 2, or under 5 if that zero is sharp. The strongest peak of energy loss can lie far higher. Over 8 eV ε₁ often grazes zero, so the plasmon can be many eV wide, and another zero could have counted. Its energy hasn't been tested against measurement."], "structure": {"cell": {"a": 4.34, "b": 4.593, "c": 25.753}, "sites": [["Sr", "2a", 0, 0, 0], ["Sr", "4j", 0.5, 0, 0.1479], ["Ga", "4i", 0, 0, 0.2492], ["Ga", "4i", 0, 0, 0.4512], ["Ga", "4j", 0.5, 0, 0.3065], ["Ga", "4j", 0.5, 0, 0.4045]], "relaxed_in": "r²SCAN", "starting_structure": "a calculated one, made by putting other elements into a structure from the Materials Project or the Crystallography Open Database and relaxing it with the learned potential PET-OMat"}, "values": {"unscreened_plasma_energy_of_free_electrons_eV": 3.78, "least_unscreened_plasma_energy_over_polarisations_eV": 1.94, "polarisation_of_plasmon_and_onset": "along b", "lowest_plasmon_eV": 12.54, "interband_onset_eV": null, "reflectance_percent": {"450 nm": 52, "550 nm": 51, "633 nm": 56, "650 nm": 56}, "permittivity_at_633_nm": {"ε1": 0.74, "ε2": 23}, "dip_in_reflectance": {"wavelength_nm": 400, "reflectance_percent": 50}, "interband_ε2": {"0.5 eV": 41, "0.75 eV": 34, "1 eV": 20, "1.25 eV": 15, "1.5 eV": 20, "2 eV": 22, "3 eV": 14, "5 eV": 6.0}, "colour_CIELAB": {"L*": 78, "a*": 3, "b*": 1, "C*": 3}, "sunlight_absorbed_by_an_opaque_piece_percent": 45, "daylight_through_a_10_nm_film_percent": 24, "width_of_hyperbolic_range_eV": 0.0, "absorption_of_a_small_sphere_in_water_um2_per_um3": {"400 to 700 nm": 16, "700 to 1350 nm": 6.5}, "mean_interband_ε2_from_800_to_2500_nm": 25}, "ground_state": {"method": "r²SCAN", "program": "dft", "energy_above_hull_meV_per_atom": 3, "magnetic_order": "none"}, "notes_on_the_results": {"notes": ["The free electrons' plasma energy is 3.78 eV (4.4 along a, 4.5 along b and 1.9 along c). The plasmon is given for light polarised along b, where the crystal conducts best. That polarisation's ε₁ first rises through zero at 1.26 eV, but with an ε₂ of 11 that is too damped to count as a plasmon. The lowest zero that is sharp, or has little loss, is the plasmon at 12.54 eV.", "Up to 8 eV, the mean ε₂ of the transitions between bands has a local peak of 24 at 1.8 eV. For light polarised along b, the ε₂ of the transitions between bands is already over 1 at 0.3 eV, the lowest energy that is looked at, so no onset is given. A clear window, in which it stays under 1 just above the plasmon, is looked for only where the plasmon lies under 5 eV.", "At 633 nm, by axis, ε is 0.84 + 27i along a, −2.8 + 15i along b and 4.1 + 27i along c. Depending on the polarisation, it reflects 58% along a, 53% along b and 56% along c, a contrast of 5 points.", "Between 0.5 and 5 eV, a small sphere of it in water absorbs with its most prominent peak at 1.24 eV, where its cross-section for each volume is 8.4 μm² per μm³ and ε is −1.4 + 11i for the polarisation that absorbs most. By 5 eV that cross-section has risen further, to 84. The sphere's plasmon needs ε₁ near −3.5 and a small ε₂.", "From 1.55 eV to 2.64 eV, ε₁ is negative for one polarisation and positive for another, and that is the widest of several such stretches. But to count as hyperbolic it has to be larger in size than ε₂ in both, and no such range is 0.05 eV wide. Within that stretch it comes nearest at 1.94 eV, where ε is 1.4 + 28i along a, −2.7 + 15i along b and 4.7 + 27i along c."]}, "run_times": {"this_property": ["r²SCAN single point with independent-particle optics (11 atoms, 240 k-points, 87 empty bands, k·p interpolation between the k-points): 40 min on 4 vCPUs (AMD EPYC)."]}}